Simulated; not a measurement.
{"formula": "Fr2YCuBr6", "space_group": "Fm-3m", "property": "orbital make-up of the electronic states", "method": {"name": "r²SCAN+rVV10, with Löwdin's projections of the states", "program": "our DFT code", "known_error": "In our tests on 61 crystals, our DFT code and VASP agreed within 0.05 eV on a centre and 1 point on a share nine times in ten, but another choice of orbitals often changes a share by 10 to 60% of itself, and typically moves a centre by 0.1 eV, or by 0.3 for an early metal's d and 0.7 for a metal's p."}, "notes": ["Our DFT code projects the states on free atoms' orbitals, made orthogonal by Löwdin's method, and our own script averages over energy, so counts and shares are approximate.", "A shell's centre is the mean energy of the middle 80% of its filled states, over all its element's atoms, and its marks are the means around their 10% and 90% points. Its count includes its share of the bonds, so a formally empty shell has one too.", "Energies are from the valence-band top, and states are counted down to −12 eV, or −17 for Y 4d and Br 4p. A shell may have gaps between its marks, so its centre is a mean and needn't be a level. Weight in a distant band can pull a mark far out, and the centre too.", "The shares of the highest filled and the lowest empty state are means over any states that are degenerate with them. Those within 0.3 eV can differ, since a flatter band nearby can outweigh that state.", "The rest of the states lies in shells that aren't named, such as most elements' outer s, or in no orbital, as between the atoms. At the lowest empty state it is so large that the named shells are a poor description. Most metals' empty p shells aren't projected on, so their neighbours' counts and shares take in part of that weight.", "The d shell of Y is wide enough to take in part of the neighbours' states, so its weight in the filled states can be too high.", "These states are calculated without spin–orbit coupling, which would split Br 4p.", "The remaining notes are on the crystal's structure and ground state.", "Nearly all the compounds of Fr from which the hull is built are copies of like elements' compounds, so a missing competing phase is likelier than usual.", "r²SCAN binds monovalent Cu in halides too weakly against divalent Cu and the metal, by 0.3 to 0.5 eV for each Cu atom in our tests against measurement. So it makes the real CuCl, CuBr and CuI unstable, and halides with less Cu too stable.", "r²SCAN+rVV10 puts Cu's and Ag's filled d levels too high, so such a compound's gap is typically 1 to 2 eV too narrow, and can close."], "values": {"filled_shells": {"Y 4d": {"electrons_per_atom": 1.7, "centre_eV": null, "lower_mark_eV": null, "upper_mark_eV": -1.9}, "Cu 3d": {"electrons_per_atom": 9.9, "centre_eV": -0.5, "lower_mark_eV": -2.0, "upper_mark_eV": -0.1}, "Br 4p": {"electrons_per_atom": 5.5, "centre_eV": -3.06, "lower_mark_eV": -4.4, "upper_mark_eV": -2.1}}, "shares_within_0.3_eV_of_the_valence_band_top_percent": {"Cu 3d": 81, "Br 4p": 14, "Y 4d": 2, "the rest": 3}, "shares_within_0.3_eV_of_the_conduction_band_bottom_percent": {"Y 4d": 72, "Br 4p": 8, "Cu 3d": 1, "the rest": 19}, "shares_of_the_highest_filled_state_percent": {"Cu 3d": 77, "Br 4p": 21, "the rest": 2}, "shares_of_the_lowest_empty_state_percent": {"Y 4d": 38, "Br 4p": 1, "the rest": 61}}, "structure": {"cell": {"a": 10.924}, "sites": [["Fr", "8c", 0.25, 0.25, 0.25], ["Y", "4a", 0, 0, 0], ["Cu", "4b", 0.5, 0.5, 0.5], ["Br", "24e", 0.2551, 0, 0]], "relaxed_in": "r²SCAN+rVV10", "starting_structure": "a guess, made by putting other elements into another crystal's structure, with its cell estimated from like compounds, by learned potentials and a fit to DFT's volumes"}, "ground_state": {"method": "r²SCAN+rVV10", "program": "our DFT code", "energy_above_hull_meV_per_atom": 27, "magnetic_order": "none"}, "notes_on_the_results": {"notes": ["Part of Y 4d lies far down, among the s bands, which pull its lower mark down to −14.6 eV, and can pull its centre too, which comes out at −4.66 eV, so neither is given as a value."]}, "run_times": {"this_property": ["Our DFT code, r²SCAN+rVV10 single point with density of states (10 atoms, 4×4×4 k-mesh, 9×9×9 k-mesh for the density of states): 13 s on 16 vCPUs (Intel Xeon)."]}}